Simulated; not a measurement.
{"conductor": "Ir (fcc)", "boundary": "Σ29 (730)[001] symmetric tilt boundary", "disorientation_deg": 43.6, "series": ["The resistance of grain boundaries in Ir (fcc): symmetric tilt about [001]", "The resistance of the Σ29 (730)[001] symmetric tilt boundary in cubic conductors"], "method": "Landauer transmission at zero bias between two semi-infinite perfect crystals, from plane-wave PAW DFT in our DFT code, in r²SCAN, PBEsol, LAK (the meta-GGA of Lebeda, Aschebrock and Kümmel) and PBEsol+SOC (with spin–orbit coupling), all on one structure. The junction's potential comes from a slab of 190 atoms, with about 15 Å or more of each crystal, k-points that span 38 Å or more, a Gaussian smearing of 0.1 eV and no search for lower electronic states. In r²SCAN, PBEsol and LAK the program then solved that slab again with Fermi–Dirac occupations at 300 K, on k-points that it chose for an error of 1% in the resistance (80 inequivalent ones in r²SCAN, where the table of runs counts the first run's). Each crystal's potential comes from a bulk run of its own. The plane waves fade out smoothly around 570 eV in r²SCAN, 330 eV in PBEsol, 570 eV in LAK and 330 eV in PBEsol+SOC. The conductance per area, G, is averaged over the electrons' energies at 300 K, with the atoms at rest, and is summed over 242 inequivalent k-points in r²SCAN, which the program refined. With G₁ and G₂ the perfect crystals' ballistic conductances, the specific resistance is 1/G − (1/G₁ + 1/G₂)/2, a formula that takes the arriving electrons' directions to be randomised. 1 fΩ m² is 10⁻¹⁵ Ω m². In PBEsol+SOC we left out the program's second self-consistent run, at 300 K and on refined k-points.", "structure_found_by": "The clean boundary is flat, ordered and at 0 K. 828 trials on interatomic potentials, ranked by the learned potential PET-MAD, proposed its forms. r²SCAN relaxed the best in a periodic bicrystal, whose boundaries are about 12 Å apart, and this is the lowest that ended soundly, or the simplest that ties with it. It was then set between two perfect crystals at r²SCAN's lattice, which were held at the offset of that bicrystal's grains, and r²SCAN relaxed the 19 Å between them again, in a slab with about 7 Å or more of each.", "tests": "On 15 ordered grain boundaries in 11 conductors, 25 Å of each crystal in the slab changed the resistance by at most 0.5%. Relaxing a region about 10 Å thicker around each of those boundaries changed its resistance by at most 2%. As a second code, SIESTA with TBtrans repeated 200 of our smaller ordered boundaries in PBEsol, on the same structures and by the same formula. Of those, 95 had a guest, and 183 were drawn at random. It gave no result on 2 more. Our DFT code's whole resistance differed from SIESTA's by a median 1.3%, and by at most 20%.", "lab_check": "This method missed its lab check. As a share of what measured polycrystals show for each boundary crossed, which is itself uncertain by up to twofold, the median resistance of clean coincidence boundaries was about 90% in Al, 20% in Cu and 20% in Ni. Against less certain measurements it was about 50% in Au and 80% in Mo. Aluminium's coherent twin resisted 9 times as much as in its one measurement, in each of two programs. Earlier studies by this method missed too, as real boundaries in bulk metals resisted more than the calculated ones.", "doubts": ["Some of these results are doubtful; see the notes after them."], "results": {"r²SCAN": {"specific_resistance_fOhm_m2": 0.681, "conductance_per_fOhm_m2": 0.8558, "perfect_crystal's_ballistic_conductance_per_fOhm_m2": 2.05, "percent_of_channels_reflected": 58.3, "program's_estimate_of_the_k_sum's_error_in_the_conductance_percent": 0.8}, "PBEsol": {"specific_resistance_fOhm_m2": 0.672, "conductance_per_fOhm_m2": 0.8654, "perfect_crystal's_ballistic_conductance_per_fOhm_m2": 2.07, "percent_of_channels_reflected": 58.1, "program's_estimate_of_the_k_sum's_error_in_the_conductance_percent": 0.9}, "LAK": {"specific_resistance_fOhm_m2": 0.716, "conductance_per_fOhm_m2": 0.8262, "perfect_crystal's_ballistic_conductance_per_fOhm_m2": 2.02, "percent_of_channels_reflected": 59.1, "program's_estimate_of_the_k_sum's_error_in_the_conductance_percent": 0.9}, "PBEsol+SOC": {"specific_resistance_fOhm_m2": 0.714, "conductance_per_fOhm_m2": 0.8156, "perfect_crystal's_ballistic_conductance_per_fOhm_m2": 1.95, "percent_of_channels_reflected": 58.3, "program's_estimate_of_the_k_sum's_error_in_the_conductance_percent": 0.8}}, "range_across_methods_as_percent_of_their_mean": 6.4, "resistivity_that_one_such_boundary_across_a_line_every_10_nm_would_add_uOhm_cm": {"r²SCAN": 6.81, "PBEsol": 6.72, "LAK": 7.16, "PBEsol+SOC": 7.14}, "copper_calculated_likewise": {"boundary": "Σ29 (730)[001] symmetric tilt boundary", "specific_resistance_fOhm_m2": {"r²SCAN": 0.15, "PBEsol": 0.148, "LAK": 0.154}, "this_boundary's_over_that": {"r²SCAN": 4.5, "PBEsol": 4.5, "LAK": 4.6}}, "the_boundary": {"about": "In r²SCAN, for the clean boundary in the periodic bicrystal. A bond joins atoms within 3.28 Å. An atom is disturbed if its neighbours lie, as a root mean square, over a tenth of the shortest bond from their places in either grain.", "lattice_constants_A": [3.845, 3.845, 3.845], "energy_J_m2": 1.853, "excess_volume_A3_per_A2": 0.41, "repeat's_area_A2": 56.3, "the_boundary's_plane_is": "a glide plane", "disturbed_atoms_per_nm2": 32.0, "net_bonds_missing_per_nm2": 21.3, "shortest_distances_A": {"bicrystal": {"Ir–Ir": 2.37}, "bulk": {"Ir–Ir": 2.72}}}, "its_electrons": {"method": "r²SCAN", "percent_reflected_at_0.15_eV_below_the_Fermi_level_at_it_and_0.15_eV_above": [59, 58, 58], "least_and_most_Bader_charge_e": {"between_the_crystals": {"Ir": [-0.04, 0.04]}, "in_the_lower_crystal": {"Ir": 0.0}}}, "structure": {"repeat_in_the_plane_A": [[3.845, 0.0, 0.0], [0.0, 14.6412, 0.0]], "lower_crystal": {"fills_the_heights_below_A": 2.983, "vectors_A": [[-3.845, 0.0, 0.0], [0.0, -14.6412, 0.0], [1.9225, 4.2914, 0.2524]], "atoms_A": [["Ir", 2.884, 3.66, 6.139]]}, "atoms_between_A": [["Ir", 2.884, 10.737, 3.098], ["Ir", 0.961, 0.383, 3.361], ["Ir", 2.884, 4.667, 3.62], ["Ir", 0.961, 8.956, 3.876], ["Ir", 2.884, 13.255, 4.124], ["Ir", 0.961, 2.906, 4.374], ["Ir", 2.884, 7.184, 4.636], ["Ir", 0.961, 11.485, 4.88], ["Ir", 2.884, 1.134, 5.124], ["Ir", 0.961, 5.422, 5.362], ["Ir", 2.884, 9.732, 5.597], ["Ir", 0.961, 14.007, 5.895], ["Ir", 2.884, 3.656, 6.164], ["Ir", 0.961, 7.947, 6.387], ["Ir", 2.884, 12.235, 6.645], ["Ir", 0.961, 1.898, 6.906], ["Ir", 2.884, 6.18, 7.171], ["Ir", 0.961, 10.475, 7.394], ["Ir", 2.884, 0.115, 7.646], ["Ir", 0.961, 4.439, 7.912], ["Ir", 2.884, 8.734, 8.103], ["Ir", 0.961, 12.977, 8.399], ["Ir", 2.884, 2.647, 8.68], ["Ir", 0.961, 6.938, 8.904], ["Ir", 2.884, 11.217, 9.205], ["Ir", 0.961, 0.884, 9.407], ["Ir", 2.884, 5.175, 9.759], ["Ir", 0.961, 9.453, 9.942], ["Ir", 2.884, 13.739, 10.176], ["Ir", 0.961, 3.386, 10.366], ["Ir", 2.884, 7.722, 10.52], ["Ir", 0.961, 11.95, 10.981], ["Ir", 2.884, 1.689, 11.196], ["Ir", 2.884, 10.135, 11.684], ["Ir", 0.961, 14.431, 11.744], ["Ir", 0.961, 5.557, 11.77], ["Ir", 2.884, 12.877, 12.785], ["Ir", 2.884, 7.11, 12.811], ["Ir", 0.961, 2.815, 12.87], ["Ir", 0.961, 9.009, 13.358], ["Ir", 2.884, 4.629, 13.574], ["Ir", 0.961, 0.402, 14.034], ["Ir", 2.884, 10.706, 14.189], ["Ir", 0.961, 6.419, 14.378], ["Ir", 2.884, 2.132, 14.613], ["Ir", 0.961, 12.496, 14.796], ["Ir", 2.884, 8.205, 15.148], ["Ir", 0.961, 3.896, 15.35], ["Ir", 2.884, 14.259, 15.65], ["Ir", 0.961, 9.968, 15.875], ["Ir", 2.884, 5.657, 16.156], ["Ir", 0.961, 1.413, 16.452], ["Ir", 2.884, 11.76, 16.642], ["Ir", 0.961, 7.435, 16.909], ["Ir", 2.884, 3.154, 17.161], ["Ir", 0.961, 13.5, 17.384], ["Ir", 2.884, 9.219, 17.649], ["Ir", 0.961, 4.914, 17.91], ["Ir", 2.884, 0.626, 18.168], ["Ir", 0.961, 10.977, 18.391], ["Ir", 2.884, 6.686, 18.66], ["Ir", 0.961, 2.412, 18.957], ["Ir", 2.884, 12.742, 19.192], ["Ir", 0.961, 8.454, 19.431], ["Ir", 2.884, 4.164, 19.675], ["Ir", 0.961, 14.505, 19.919], ["Ir", 2.884, 10.226, 20.181], ["Ir", 0.961, 5.934, 20.431], ["Ir", 2.884, 1.635, 20.679], ["Ir", 0.961, 11.988, 20.935], ["Ir", 2.884, 7.704, 21.194], ["Ir", 0.961, 3.417, 21.457]], "upper_crystal": {"fills_the_heights_above_A": 21.572, "vectors_A": [[3.845, 0.0, 0.0], [0.0, 14.6412, 0.0], [-1.9225, -4.2914, 0.2524]], "atoms_A": [["Ir", 0.961, 10.981, 18.416]]}}, "notes_on_the_results": {"doubts": ["In the transmission's longer slab r²SCAN leaves a force of 0.11 eV/Å on a relaxed atom."]}, "run_times": ["r²SCAN relaxation between two leads, in our DFT code (128 atoms): 18 s on one H200.", "r²SCAN transmission in our DFT code (190 atoms): 786 s on one H200.", "PBEsol transmission in our DFT code (190 atoms): 315 s on one H200.", "LAK transmission in our DFT code (190 atoms): 828 s on one H200.", "transmission in our DFT code, with no result as it passed its time limit: 7,204 s on one H200.", "PBEsol+SOC transmission in our DFT code, in which at least one calculation stopped for want of memory: 1,654 s on 32 vCPUs (Intel Xeon).", "PBEsol+SOC transmission in our DFT code (190 atoms): 748 s on one H200."]}